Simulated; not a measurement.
{"formula": "Mg2In2Se4S", "space_group": "P-3m1", "property": "dielectric response", "method": {"name": "r²SCAN perturbation theory for the field, and r²SCAN+rVV10 finite displacements for the vibrations, at 0 K", "program": "dft", "known_error": "In our tests against measurements, in r²SCAN, electronic permittivities of main-group and closed-shell compounds were typically 4% too high (65 crystals), and static ones under 20 were 4% off (85, mostly measured at room temperature)."}, "notes": ["In our tests on crystals that have gaps under 1.5 eV and no Pb or Bi, the electronic permittivity was up to 40% off.", "The indices and the reflectance, at normal incidence, hold well below the gap and above the vibrations, and the polarisability is by Clausius and Mossotti's relation. A single permittivity is a mean over directions, and the single index and the reflectance follow from the mean electronic permittivity. The principal indices are listed lowest first, and the birefringence is their spread.", "Tensors have x along a and y in the plane of a and b, and a Born tensor is that of the atom at its site's listed position, with a row for each direction of the field. An element's sites are numbered in the structure's order.", "The listed frequencies are harmonic, at Γ and transverse, with each degenerate set given once. Stability away from Γ wasn't calculated.", "The remaining notes are on the crystal's structure and ground state.", "The gap in r²SCAN+rVV10 is typically 20 to 30% too narrow, by our tests."], "caution": "Some of these results are doubtful; see the notes after them.", "values": {"static_permittivity": 12.7, "electronic_permittivity": 6.04, "ionic_permittivity": 6.66, "refractive_index": 2.46, "principal_refractive_indices": [2.435, 2.435, 2.502], "birefringence": 0.066, "reflectance_below_the_gap": 0.178, "electronic_polarisability_Å3_per_formula_unit": 33.4, "static_permittivity_tensor": [[14.6, 0, 0], [0, 14.6, 0], [0, 0, 8.85]], "electronic_permittivity_tensor": [[5.93, 0, 0], [0, 5.93, 0], [0, 0, 6.26]], "born_charges_e": [{"site": "Mg", "mean": 2.36, "tensor": [[2.44, 0, 0], [0, 2.44, 0], [0, 0, 2.2]]}, {"site": "In", "mean": 2.57, "tensor": [[2.79, 0, 0], [0, 2.79, 0], [0, 0, 2.13]]}, {"site": "Se1", "mean": -1.94, "tensor": [[-2.37, 0, 0], [0, -2.37, 0], [0, 0, -1.08]]}, {"site": "Se2", "mean": -1.68, "tensor": [[-1.52, 0, 0], [0, -1.52, 0], [0, 0, -1.99]]}, {"site": "S", "mean": -2.64, "tensor": [[-2.69, 0, 0], [0, -2.69, 0], [0, 0, -2.53]]}], "infrared_active_frequencies_cm-1": [28, 104, 147, 177, 204, 209, 262, 295], "permittivity_that_each_adds": [0.26, 2.18, 0.02, 1.29, 0.09, 2.07, 0.55, 0.2], "other_optical_frequencies_cm-1": [25, 53, 61, 178, 180, 220, 267, 313], "highest_polar_longitudinal_frequency_cm-1": 323}, "structure": {"cell": {"a": 3.977, "c": 16.321}, "sites": [["Mg", "2d", "1/3", "2/3", 0.0901], ["In", "2d", "1/3", "2/3", 0.6745], ["Se", "2d", "1/3", "2/3", 0.403], ["Se", "2d", "1/3", "2/3", 0.8271], ["S", "1a", 0, 0, 0]], "relaxed_in": "r²SCAN+rVV10", "starting_structure": "a calculated one, made by putting other elements into a structure from the Materials Project or the Crystallography Open Database and relaxing it with the learned potential PET-OMat"}, "ground_state": {"method": "r²SCAN+rVV10", "program": "dft", "energy_above_hull_meV_per_atom": 38, "magnetic_order": "none"}, "notes_on_the_results": {"notes": ["The least direct gap is only 1.24 eV in r²SCAN+rVV10, whose gaps are usually too narrow, so the electronic permittivity and the figures that grow with it may be too large. In our tests r²SCAN's ε∞ was 7% above measurement in GaAs, but 29% in Cu₂O, whose band edge has d states.", "Of the 6.66 that the ions add to the mean permittivity, 2.18 comes from the vibration at 104 cm⁻¹ (kinetic energy 88% S and 11% Se), 2.07 from that at 209 cm⁻¹ (77% Mg and 21% Se) and 1.29 from that at 177 cm⁻¹ (61% Se and 39% In). The lowest vibration that adds 0.1 or more is at 28 cm⁻¹ (56% Se, 24% In and 15% Mg), and adds 0.26. The polar vibrations' mean frequency, weighted by what each adds and taken over inverse squares, is 103 cm⁻¹.", "The lowest optical vibration's kinetic energy is 61% In and 38% Se, and the highest one's 79% Mg and 18% Se.", "The structure's symmetry forbids piezoelectricity."]}, "run_times": {"this_property": ["r²SCAN+rVV10 finite-difference Γ-point phonons with their ground state (9 atoms, 144 k-points): 56 s on 16 vCPUs (Intel Xeon).", "r²SCAN DFPT permittivity and Born charges with their ground state (9 atoms, 144 k-points, further k-points of its own for the field's response): 34 s on 16 vCPUs (AMD EPYC).", "Together these used 24 vCPU-minutes."]}}